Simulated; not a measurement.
{"subject": "Segregation of C as an interstitial to the metastable form of the coincidence interface of Si-terminated NiSi2(111) with O-terminated α-quartz SiO2(0001)", "series": ["Guests as interstitials at the metastable form of the coincidence interface of Si-terminated NiSi2(111) with O-terminated α-quartz SiO2(0001), in which the guest changes", "C as an interstitial at the interfaces of NiSi2 (fluorite), in which the other material or the faces that meet changes"], "method": "Plane-wave PAW r²SCAN, at a cutoff of 540 eV, with no spin–orbit coupling, zero-point energy or entropy. The periodic cell has 179 sites and one guest for every 0.88 nm² of the interface, 10.1 Å from its images. Its size is fixed, and its second interface, whose atoms are held, is 16.7 Å away across the NiSi2. The learned potential PET-MAD proposed forms at the interface from 66 starts. r²SCAN relaxed 6 of those forms, mostly the likeliest to be lowest. The perfect crystal, in a cell of 96 sites, was searched likewise. The potential also started the guest on the host's sites, with that atom pushed into a hole or onto the face, and in further holes. Forms that DFT found lower from those are included. Throughout, the perfect crystal included, the guest is an added atom. It may prefer another sort of site, which isn't compared here. A guest beside a vacancy wasn't tried, and a large one may lie lower there. Nor was it tried on the sites of the SiO2 or inside that, where it may lie lower. Relaxations ran to 0.015 eV/Å, looser than the program's default, on 4 k-points with a Gaussian smearing of 0.25 eV. Each energy is a single point on 24 k-points, at a smearing of 0.15 eV, with a search for lower electronic states, extrapolated to no smearing. In those the program solves a few k-points and interpolates to the rest, which isn't its default, and the search's trials take a coarser mesh. The other cells' meshes are about as dense. The other methods are such single points on r²SCAN's lowest structures, scaled to their own volume of NiSi2: PBEsol (510 eV, lengths × 1.0007) and RPBE (510 eV, lengths × 1.0174). Neighbours are an element's atoms up to 1.25 times as far as its nearest. A segregation energy is a form's energy less that of the guest's lowest form in the perfect crystal, so a negative one means that the interface binds it. Whether the guest would dissolve or precipitate isn't tested.", "known_errors": "In our tests on 6 cases at interfaces, twice the area moved the lowest segregation energy by 0.04 eV on average (8% of the mean size, and at most 0.11 eV), and the change in the work of separation by 0.07 eV on average (8% of the mean size, and at most 0.18 eV). Harder searches on other potentials found a form over 0.05 eV lower, in the bulk or at the interface, in none of 20 random cases, and on the faces in 4 of 20. None of those tests had a compound wire or SiO2. An added guest in a conducting compound has many forms. ", "lab_check": "Too few measurements could be compared to pass or fail our segregation energies at interfaces. Against the only one, a loosely measured enthalpy at Al's interface with Al₂O₃, r²SCAN bound the guest too weakly, by 57% of the measured size.", "clean_interface": {"method": "r²SCAN", "surface_cells_of_wire_and_partner": [7, 4], "angle_between_their_shortest_lattice_vectors_deg": 19.1, "wire_strain_percent": 0, "partner_principal_strains_percent": [2.4, 2.4], "wire_thickness_A": 16.7, "partner_thickness_A": 10.9, "wire_atoms_in_a_full_layer": 21, "wire_atoms_added_at_the_interface": 6, "wires_outer_layers": [{"atoms": 27, "spacing_from_the_partners_first_layer_A": 3.19}], "pairs_across_the_interface": {"Ni-O": {"shortest_A": 3.21}, "Ni-Si": {"shortest_A": 3.96}, "Si-O": {"shortest_A": 1.61, "within_2.12_A": {"pairs_per_nm2": 9.1, "mean_A": 1.64}}, "Si-Si": {"shortest_A": 3.0}}, "a_layer_of_the_wire": "It has 3 planes, over which its values are means. The outermost plane is 1.78 Å from the partner's first layer.", "work_of_separation_J_m2": 5.47, "parted_face": "The faces keep the interface's own arrangement or number of atoms, so they aren't both perfect.", "work_of_adhesion_against_a_perfect_face_J_m2": 4.78, "work_of_parting_one_layer_within_the_wire_J_m2": 2.41, "bonds_that_the_partners_bare_face_formed_A": {"O-O": [1.45, 1.45]}, "partner": "Every layer of it has distorted, by 0.23 to 0.83 Å.", "found_by": "learned potentials' searches over translations and the number of the wire's formula units, with the lowest forms relaxed in r²SCAN. The orientation and termination were chosen, and the interface was kept sharp.", "antisites": "The clean interface already has Ni on a site of the crystal's Si (2.4 Å from the plane). Sites here are named by their atoms in the clean cell. So a guest or vacancy in such an atom's place is really on the other sublattice, and its binding includes that antisite's removal, while the other element in its place restores the crystal's order."}, "doubts": ["Some of these results are doubtful; see the notes after them."], "in_the_perfect_crystal": [{"form": "interstitial", "r²SCAN": {"nearest_site_of_the_clean_cell_A": 1.33, "guest_to_neighbours_A": {"Si": [1.78, 1.85, 1.86], "Ni": [1.91]}, "guest_Voronoi_volume_A3": 10.0, "largest_move_of_the_host_A": 0.53, "guest_Bader_charge_e": -2.5}}], "at_the_interface": [{"form": "interstitial, 1.1 Å from the plane", "such_places_per_nm2": 1.14, "r²SCAN": {"nearest_site_of_the_clean_cell_A": 1.97, "guest_to_neighbours_A": {"Si": [1.82, 1.83, 1.92], "Ni": [2.11]}, "guest_Voronoi_volume_A3": 14.0, "largest_move_of_the_host_A": 0.5, "guest_Bader_charge_e": -2.32, "segregation_energy_eV": -2.59}}, {"form": "interstitial, 1.1 Å from the plane", "such_places_per_nm2": 1.14, "r²SCAN": {"nearest_site_of_the_clean_cell_A": 1.81, "guest_to_neighbours_A": {"Si": [1.78, 1.86, 1.93], "Ni": [2.05]}, "guest_Voronoi_volume_A3": 14.0, "largest_move_of_the_host_A": 0.56, "guest_Bader_charge_e": -2.48, "segregation_energy_eV": -2.25}}, {"form": "interstitial, 0.9 Å from the plane", "such_places_per_nm2": 1.14, "r²SCAN": {"nearest_site_of_the_clean_cell_A": 1.32, "guest_to_neighbours_A": {"Si": [1.77, 1.78], "Ni": [1.86, 2.17]}, "guest_Voronoi_volume_A3": 12.7, "largest_move_of_the_host_A": 1.17, "guest_Bader_charge_e": -1.98, "segregation_energy_eV": -2.14}}, {"form": "interstitial, 0.5 Å from the plane", "such_places_per_nm2": 1.14, "r²SCAN": {"nearest_site_of_the_clean_cell_A": 1.26, "guest_to_neighbours_A": {"Si": [1.77, 1.8, 1.81]}, "guest_Voronoi_volume_A3": 13.0, "largest_move_of_the_host_A": 0.55, "guest_Bader_charge_e": -2.6, "segregation_energy_eV": -2.06}}, {"form": "interstitial, 1.1 Å from the plane", "such_places_per_nm2": 1.14, "r²SCAN": {"nearest_site_of_the_clean_cell_A": 1.83, "guest_to_neighbours_A": {"Si": [1.8, 1.8, 1.96], "Ni": [2.05]}, "guest_Voronoi_volume_A3": 13.5, "largest_move_of_the_host_A": 0.7, "guest_Bader_charge_e": -2.34, "segregation_energy_eV": -2.0}}, {"form": "interstitial, 1.1 Å from the plane", "such_places_per_nm2": 1.14, "r²SCAN": {"nearest_site_of_the_clean_cell_A": 1.8, "guest_to_neighbours_A": {"Si": [1.85, 1.89, 1.93], "Ni": [2.06]}, "guest_Voronoi_volume_A3": 12.1, "largest_move_of_the_host_A": 1.13, "guest_Bader_charge_e": -2.32, "segregation_energy_eV": -1.64}}], "lowest_form": {"segregation_energy_eV": {"r²SCAN": -2.59, "PBEsol": -2.34, "RPBE": -2.27}, "agreement": "The methods agree on the sign. In r²SCAN, PBEsol and RPBE the interface binds the guest. They span 0.32 eV, or 12% of the largest."}, "cohesion": {"method": "The cell is parted between its two materials by 13 Å of vacuum, with a dipole correction, and relaxed. The change in the work of separation is the guest's energy on the faces less that in its lowest form at the interface (Rice and Wang's measure), so a positive one strengthens it and a negative one embrittles it. This is ideal brittle parting, with no plasticity, and it matters only as far as the guest gathers there. r²SCAN relaxed 7 of the potential's forms on the faces. The two materials stay joined at the cell's second interface.", "lab_check": "This sort missed its lab check, of the sign of a guest's effect on adhesion. With the guest in the lowest form that counted on either face, r²SCAN (in some cases r²SCAN+rVV10) had the right sign in 12 of 13 cases where it lowers a measured adhesion, and in 6 of 11 where it raises one (3 of 11 before we found values on oxides' faces unsound, and stopped counting them). With the guest kept on the wire's face those were 9 of 13 and 9 of 11. Most of the measurements are loose, and a bare face can be far more reactive than a real one.", "doubts": ["The bare oxygen-rich face is far more reactive than a real one, and the lowest way of pairing its oxygens wasn't searched for.", "Some of these results are doubtful; see the notes after them."], "with_the_guest_on_the_face_of_the_wire": {"form": "added, 0.5 Å beneath the outermost plane of the face of NiSi2, though open to the vacuum, with an atom or more of the host on another's site", "r²SCAN": {"site_without_the_guest": {"neighbours": "3 Ni at a mean 2.36 Å and 7 Si at a mean 2.68 Å", "Voronoi_volume_A3": 14.1}, "guest_to_the_pushed_atom_A": 3.76, "guest_off_that_site_A": 1.43, "guest_to_neighbours_A": {"Si": [1.81, 1.85, 1.86], "Ni": [2.13]}, "largest_move_of_the_host_but_for_the_pushed_atom_A": 1.85, "guest_Bader_charge_e": -2.44, "change_in_work_function_eV": -0.16, "segregation_energy_eV": -3.01}, "at_this_coverage": {"r²SCAN": {"J_m2": -0.08, "percent_of_the_clean_work": -1.4}}}, "with_the_guest_on_the_face_of_the_other_material": "No value is given. That parting may be the easier one.", "notes_on_the_results": {"doubts": ["In r²SCAN, PBEsol and RPBE, on the faces, the cell without the guest is magnetic, and the guest can change its moments.", "The clean NiSi2 parts more easily within itself, so this isn't where the joint would break, and its own atoms may also gain by staying on the other face.", "So its faces are metastable, and the value of a guest that disturbs them is unsure by up to about 1.2 eV."]}}, "structure": {"about": "The lowest form at the interface, relaxed in r²SCAN, in Å, from the guest outwards. The interface is normal to z.", "cell": [[9.52, 3.298, 0.0], [-7.616, 6.596, 0.0], [-0.165, -0.34, 27.524]], "atoms": "C 0.00 0.00 0.00; Si -0.87 -1.02 1.24; Si -0.46 1.49 -0.96; Si 1.20 -1.38 -0.59; Ni -0.64 -0.73 -1.87; O 0.19 -1.34 2.46; O -2.12 -0.18 1.88; Ni -0.76 -2.78 -0.25; Si 1.29 0.39 -2.60; Si -2.62 -1.74 -0.97; Ni 1.38 2.49 -1.86; Si -2.48 0.45 -2.47; Si 3.37 -1.38 0.48; Ni 3.13 -0.73 -1.82; Si 3.29 1.55 -0.97; Ni -2.36 2.60 -1.78; Si -0.69 -2.95 -2.57; O 2.84 1.70 2.22; Si 3.77 0.80 1.25; Si -2.79 0.97 2.79; Si 1.20 -2.41 3.11; O 0.63 2.19 3.43; Si -0.62 -0.69 -4.10; Ni 1.33 -3.71 -1.79; O -3.16 2.33 1.97; Si -0.46 3.77 -2.37; Si 1.97 2.90 2.88; O 1.87 -3.57 2.16; O -1.81 1.38 4.00; O 2.42 -1.52 3.70; Ni -4.39 -0.52 -1.72; O 1.63 4.07 1.81; Si -4.41 1.72 -0.91; Si -0.36 1.71 4.61; Si -1.15 -4.76 0.89; Si 1.30 2.60 -4.09; Si 3.31 -2.91 -2.51; Ni 1.28 0.39 -4.94; Si 3.18 -0.69 -4.09; O 0.32 -3.22 4.19; O -2.34 -2.99 3.71; O -4.19 0.41 3.35; O 0.17 0.38 5.39; Si -2.47 2.62 -4.03; Si -4.45 2.92 1.15; Ni -2.51 0.43 -4.87; Si 5.11 -1.81 -1.05; Si 5.02 0.52 -2.44; O 5.25 0.68 1.95; Ni -0.64 -2.87 -4.92; Si 1.27 -3.93 -4.02; Si -0.61 1.53 -5.62; Si -1.17 -3.14 4.82; Si -4.41 -0.62 -3.98; Si 1.30 -1.81 -5.64; Si 3.76 -1.31 4.58; Ni -0.60 3.72 -4.86; O -1.22 -1.87 5.80; O 5.08 -1.38 3.62; O -0.53 2.92 5.66; Si -2.55 -1.76 -5.60; O 3.76 0.15 5.25; Ni 3.22 -2.89 -4.86; Si -0.58 -0.55 6.49; Si 3.18 1.56 -5.58; Si 6.11 -0.45 2.75; Si -6.36 0.59 -2.20; Si -5.17 0.43 4.63; Ni 5.07 0.46 -4.81; Ni 6.84 -0.58 -1.83; O 3.73 -2.44 5.72; Si -4.42 1.52 -5.59; O 6.94 -1.40 1.73; O -1.39 -4.53 5.59; O -1.80 0.30 7.10; Si 1.27 0.41 -7.22; O -4.69 -0.76 5.60; Si -2.54 0.43 -7.17; O -5.08 1.83 5.42; O 0.45 -0.99 7.65; Si 0.03 4.15 6.52; Si 5.11 -1.76 -5.57; Si 4.32 1.21 6.34; Si -0.64 -2.86 -7.20; O -6.69 0.20 4.11; Ni -6.31 0.45 -4.78; O 3.06 1.61 7.27; Si -0.62 3.72 -7.16; Si 6.99 -0.67 -4.07; Ni -0.64 1.52 -7.96; O 1.74 -3.24 7.39; Ni 1.28 -1.80 -7.98; Si 3.19 -2.88 -7.17; O 1.30 3.67 7.39; Si -4.59 2.92 6.50; Ni -8.26 1.55 -1.27; Ni -2.55 -1.76 -7.94; O -3.46 2.34 7.47; Si -2.55 1.23 8.17; Ni 3.17 1.55 -7.91; Si 5.07 0.45 -7.14; Si -0.64 -0.68 -8.73; Si 1.02 -2.27 8.47; Si 2.21 2.61 8.20; O 5.57 0.59 7.17; Si 1.27 2.64 -8.69; Ni -4.44 1.53 -7.93; O 1.21 1.62 9.02; Si 3.19 -0.66 -8.69; O -1.44 2.02 9.04; Si -2.54 2.64 -8.69; Si -6.33 0.44 -7.12; Ni 5.09 -1.75 -7.89; O -3.54 0.26 9.00; Si 1.27 -3.99 -8.74; O -0.23 -2.98 9.24; O 4.30 -0.95 8.75; Si -4.46 -0.66 -8.72; O 6.38 -1.94 7.39; O 2.06 -1.86 9.63; Si -8.22 1.52 -5.57; Si 5.78 -0.67 8.18; Si -0.08 2.00 9.92; Si -0.66 1.52 -10.30; Si 1.27 -1.80 -10.31; Si 3.43 -1.16 10.09; Si -2.57 -1.76 -10.29; Si 3.16 1.55 -10.26; Si -1.45 -3.23 10.25; O -6.26 0.20 9.07; Si -4.87 0.16 9.91; O 0.33 3.44 10.52; Ni -0.64 -0.70 -11.05; Si 6.99 -0.67 -8.68; O -0.36 0.96 11.13; O 3.00 0.19 10.89; Si -4.46 1.53 -10.28; Ni 1.25 2.66 -10.98; Si 1.26 4.83 -10.25; O -2.01 -1.94 11.07; Ni 3.20 -0.66 -10.98; Ni -8.23 1.53 -7.90; Si 5.08 -1.76 -10.24; Ni -2.56 2.65 -10.99; O 6.80 -0.42 9.40; O -4.81 -1.26 10.69; Si 1.29 0.46 -11.73; Ni 1.26 -4.02 -11.06; Ni -4.48 -0.65 -11.02; O 4.36 -2.09 11.04; O -4.82 1.38 10.98; Si -2.57 0.44 -11.80; Si -0.66 -2.92 -11.85; O -0.98 -4.25 11.48; Si -0.66 3.75 -11.83; Si 3.74 1.33 11.84; Si 3.15 -2.86 -11.77; Si 0.84 4.03 11.98; Si -0.83 1.17 12.70; Si 5.09 0.44 -11.84; Ni 6.98 -0.67 -10.96; Si -2.69 -1.96 12.60; Si 1.11 -2.07 12.84; Si -0.72 -0.68 -13.45; Si -4.69 1.22 12.62; Si -6.40 0.39 -11.97; Ni 1.03 0.05 13.62; Si 4.83 -2.07 12.63; Si 1.18 2.60 -13.40; Ni -2.78 0.15 13.50; Si 3.19 -0.62 -13.40; Ni -0.83 -3.22 13.45; Ni -0.86 3.44 13.45; Si -2.58 2.68 -13.46; Si -4.52 -0.62 -13.42; Ni 2.94 -3.23 13.56; Ni 4.96 0.16 13.42; Ni -6.66 -0.06 13.21; Si 6.96 -0.66 -13.38; Si -6.42 2.50 -13.48"}, "notes_on_the_results": {"doubts": ["The clean interface is only metastable. "]}, "run_times": ["relaxations with the learned potential PET-MAD, which propose the guest's sites, 4 runs (96 to 179 atoms): 238 to 1,275 s each on 16 vCPUs (AMD EPYC, Intel Xeon).", "r²SCAN relaxation, 16 runs (96 to 180 atoms): 122 to 1,504 s each on 8 vCPUs (AMD EPYC, Intel Xeon).", "r²SCAN single point, with a search for lower electronic states, in the DFT code, 2 runs (96 to 97 atoms): 524 to 709 s each on 8 vCPUs (AMD EPYC).", "PBEsol stresses of the perfect crystal, for its lattice, in the DFT code (3 atoms): 6 s on 16 vCPUs (AMD EPYC).", "PBEsol single point, with a search for lower electronic states, in the DFT code, 2 runs (96 to 97 atoms): 185 to 288 s each on 8 vCPUs (AMD EPYC, Intel Xeon).", "RPBE stresses of the perfect crystal, for its lattice, in the DFT code (3 atoms): 6 s on 16 vCPUs (AMD EPYC).", "RPBE single point, with a search for lower electronic states, in the DFT code, 2 runs (96 to 97 atoms): 275 to 368 s each on 8 vCPUs (Intel Xeon).", "r²SCAN single point, with a search for lower electronic states, in the DFT code, 2 runs (179 to 180 atoms): 811 to 973 s each on 16 vCPUs (AMD EPYC).", "r²SCAN single point, with a search for lower electronic states, in the DFT code, 7 runs (179 to 180 atoms): 45 to 131 s each on one H100.", "PBEsol single point, with a search for lower electronic states, in the DFT code, 2 runs (179 to 180 atoms): 513 to 597 s each on 16 vCPUs (AMD EPYC, Intel Xeon).", "RPBE single point, with a search for lower electronic states, in the DFT code, 2 runs (179 to 180 atoms): 441 to 481 s each on 16 vCPUs (AMD EPYC).", "r²SCAN relaxation, 3 runs (179 atoms): 858 to 1,198 s each on 16 vCPUs (AMD EPYC).", "r²SCAN relaxation, 7 runs (179 to 180 atoms): 34 to 64 s each on one H200.", "r²SCAN relaxation, 6 runs (179 to 180 atoms): 32 to 41 s each on one H100.", "r²SCAN single point, with a search for lower electronic states, in the DFT code (180 atoms): 1,833 s on 32 vCPUs (Intel Xeon).", "r²SCAN single point, with a search for lower electronic states, in the DFT code (180 atoms): 129 s on one H200.", "PBEsol single point, with a search for lower electronic states, in the DFT code (180 atoms): 110 s on one H100.", "PBEsol single point, with a search for lower electronic states, in the DFT code, 2 runs (179 to 180 atoms): 73 to 77 s each on one H200.", "RPBE single point, with a search for lower electronic states, in the DFT code (180 atoms): 90 s on one H100.", "RPBE single point, with a search for lower electronic states, in the DFT code, 2 runs (179 to 180 atoms): 77 to 86 s each on one H200."]}